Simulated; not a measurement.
{"formula": "Sb2Te2Se", "space_group": "R-3m", "property": "core-level shift in X-ray photoemission", "of": {"line": "Se 3d", "reference": "2H-NbSe₂, in space group 194"}, "method": {"name": "r²SCAN without spin–orbit coupling, with a core electron taken out of one atom in a supercell of 80 atoms, and the valence electrons relaxed (ΔSCF). Our own script subtracts the reference crystal's result", "program": "VASP 6.6.1, with our DFT code and pydefect 0.10.1 for a charged supercell's images", "known_error": "In our tests on 31 lines of mostly covalent crystals with a gap and no oxygen or halogen, it missed the measured shifts by 0.3 eV on average, usually too high, and by about 0.9 in diamond, AlN and ZnS, while in ionic oxides most shifts were about 1 eV too high."}, "notes": ["The hole leaves the supercell charged. The screening part includes a correction of +0.06 eV for its periodic images, with the electrons' permittivity of 18.6 to 33.2 that our DFT code gives in r²SCAN.", "Counted from the valence band's top, as the known error's measurements of such crystals are too, a shift tells as much of that top as of the atom's charge. Counted from the Fermi level, as most spectra are, the line would lie higher by up to that top's real distance from the conduction band. The top is r²SCAN's, whose error differs between kinds of state, so a small shift between two crystals with unlike tops may be the functional's.", "If the valence band's top is mainly of the p states of Te, spin–orbit coupling would raise it, and the shift with it, by tenths of an eV.", "A positive shift is a higher binding energy than the reference's. The initial-state part is from the level's depth in the ground state, and the screening part is positive where the hole is screened less well than in the reference. Satellites, vibrations and surfaces are left out.", "The level's depth is from the crystal's own cell, and the screening part from two runs of the supercell with the same settings, with the hole and without. There the hole's atom is a species of its own, and the others may have softer PAW files.", "The reference was calculated at its measured structure.", "The remaining notes are on the crystal's structure and ground state.", "The ground state's two gaps alone don't show whether spin–orbit coupling has inverted the bands.", "Without spin–orbit coupling, a narrow gap in r²SCAN+rVV10 of a compound of Sb, Te, Hg or Tl can be too wide as well as too narrow.", "With spin–orbit coupling a gap in r²SCAN+rVV10 is usually too narrow, unless the bands are inverted, so it needn't be nearer the real one than the gap without."], "caution": "The crystal's structure or ground state is in some doubt; see the notes after the results.", "structure": {"cell": {"a": 4.199, "c": 30.499}, "sites": [["Sb", "6c", 0, 0, 0.3919], ["Te", "6c", 0, 0, 0.218], ["Se", "3a", 0, 0, 0]], "relaxed_in": "r²SCAN+rVV10", "starting_structure": "a measured one from the Crystallography Open Database"}, "values": {"binding_energy_from_the_valence_band_top_eV": 53.7, "binding_energy_shift_eV": 0.6, "initial_state_part_eV": 0.71, "screening_part_eV": -0.1, "counted_from": "the valence band's top", "reference_counted_from": "the Fermi level"}, "ground_state": {"method": "r²SCAN+rVV10", "program": "our DFT code", "energy_above_hull_meV_per_atom": 0, "magnetic_order": "none"}, "notes_on_the_results": {"notes": ["The remaining notes are on the crystal's structure and ground state.", "Learned potentials relaxed some other structures of this formula and put them higher, and DFT didn't calculate them, so one may still be lower."]}, "run_times": {"this_property": ["Our DFT code, r²SCAN DFPT permittivity and Born charges with their ground state (5 atoms, 338 k-points, further k-points of its own for the field's response): 46 s on 16 vCPUs (AMD EPYC).", "pydefect, image-charge correction: 2 s on 4 vCPUs (AMD EPYC).", "Its runs, timed or not, include those on its reference."]}}